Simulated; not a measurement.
{"formula": "BeZnGe2As4", "space_group": "I-42m", "property": "effective masses", "method": {"name": "HSE06 with spin–orbit coupling and without phonons, as the bare bands' conductivity masses, averaged over each edge's carriers at 300 K", "program": "dft"}, "notes": ["Coordinates of k are in the reciprocal axes of the conventional cell."], "caution": "Some of these results are doubtful; see the notes after them.", "structure": {"cell": {"a": 5.537, "c": 10.988}, "sites": [["Be", "2a", 0, 0, 0], ["Zn", "2b", 0, 0, 0.5], ["Ge", "4d", 0, 0.5, 0.25], ["As", "8i", 0.2367, 0.2367, 0.1157]], "relaxed_in": "r²SCAN", "starting_structure": "a calculated one from the Alexandria database"}, "values": {"electron_mass_mₑ": 0.14, "electron_mass_in_the_lightest_direction_mₑ": 0.13, "electron_mass_in_the_heaviest_direction_mₑ": 0.15, "electron_density_of_states_mass_mₑ": 0.22, "effective_density_of_conduction_states_at_300_K_per_cm3": 2.6e+18, "hole_mass_mₑ": 0.32, "hole_mass_in_the_lightest_direction_mₑ": 0.28, "hole_mass_in_the_heaviest_direction_mₑ": 0.41, "hole_density_of_states_mass_mₑ": 0.25, "effective_density_of_valence_states_at_300_K_per_cm3": 3.2e+18}, "ground_state": {"method": "r²SCAN", "program": "dft", "energy_above_hull_meV_per_atom": 15, "magnetic_order": "none"}, "notes_on_the_results": {"notes": ["Electrons at 300 K, from the DFT code's levels in HSE06, with spin–orbit coupling. The sums are on a k-mesh of 70,560 points, which is filled where there are carriers. HSE06's levels were found at 94 distinct points, and give a gap of 0.35 eV. The electrons lie in two valleys at the zone-boundary point k = (0.5, 0.5, 0). Another minimum is 0.27 eV further from the gap, in one valley at Γ.", "Over all their valleys, the conductivity mass is 0.13 mₑ in the ab plane and 0.15 along c, with a harmonic mean of 0.14. The density-of-states mass is 0.22 mₑ, and so the complexity factor is 2.0, which is that mass over the conductivity mass's harmonic mean in all three directions, both unrounded, to the power 3/2. Among the calculated states within 0.1 eV of the edge, the next band lies at least 1.73 eV higher at the same wavevector.", "By our limits, HSE06 was made self-consistent on a thinned k-mesh here. In our tests such a mesh left light masses up to 7% off where the direct gap was under 0.8 eV.", "Holes at 300 K, from the DFT code's levels in HSE06, with spin–orbit coupling. The sums are on a k-mesh of 36,992 points, which is filled where there are carriers. HSE06's levels were found at 100 distinct points, and give a gap of 0.36 eV. The holes lie in one valley at Γ.", "Over all their valleys, the conductivity mass is 0.28 mₑ in the ab plane and 0.41 along c, with a harmonic mean of 0.32. The density-of-states mass is 0.25 mₑ, and so the complexity factor is 0.7, which is that mass over the conductivity mass's harmonic mean in all three directions, both unrounded, to the power 3/2. Among the calculated states within 0.1 eV of the edge, the next band lies at least 0.11 eV lower at the same wavevector.", "The remaining notes are on the crystal's structure and ground state.", "In r²SCAN, a gap as narrow as this crystal's is often half the real one, or less."], "on_the_method": {"known_error": "We have no test on so narrow a gap, and in our tests on 15 crystals without moments and with gaps over 1 eV, HSE06's electron masses were typically 10% from the measured ones, while holes' are less sure."}}, "run_times": {"this_property": ["HSE06 single point with band energies, 2 runs (8 atoms, 5×5×5 k-mesh): 76 s (bands at 3 k-points) and 78 s (bands at 2 k-points) on 16 vCPUs (AMD EPYC).", "r²SCAN single point with band energies, 2 runs (8 atoms, 32 k-points, bands at 35 k-points): 13 to 14 s each on 4 vCPUs (AMD EPYC).", "r²SCAN+SOC single point with band energies, 2 runs (8 atoms, 32 k-points, bands at 35 k-points): 18 to 21 s each on 16 vCPUs (AMD EPYC).", "HSE06+SOC single point with band energies, 26 runs (8 atoms, 75 k-points): from 2.4 min (bands at 1 k-point) to 13 min (bands at 14 k-points) on 16 vCPUs, summing to 3.2 h.", "Together these used 52 vCPU-hours."]}}